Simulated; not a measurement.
{"formula": "Ti4RuS8", "space_group": "C2/m", "property": "optical response and colour of a metal", "method": {"name": "r²SCAN", "program": "dft", "known_error": "In our tests on 21 metals, its reflectance near 633 nm missed the measured one by 4 percentage points in the median, but by 19 to 28 in copper, TiN and AuAl₂, and in an earlier test by 38 in VN."}, "notes": ["The spectrum is that of independent particles, without local fields or spin–orbit coupling. The free electrons' damping isn't calculated, but taken as 0.1 eV. The transitions between bands are smeared by 0.1 eV, and their lifetimes, which would smooth peaks and dips, are left out.", "A reflectance is a flat surface's at normal incidence, and the colour is that of its mirror reflection in daylight. They and ε are means over polarisations. The film is free-standing and has that mean ε, and the sunlight is AM1.5G. The sphere is far smaller than the wavelength, and a value for a range is a mean over photon energy. The dip is the lowest clear local minimum from 390 to 750 nm, and its place is only rough.", "The lowest plasmon is taken as the first energy at which ε₁ rises through zero with an ε₂ under 2, or under 5 if that zero is sharp. The strongest peak of energy loss can lie far higher. Over 8 eV ε₁ often grazes zero, so the plasmon can be many eV wide, and another zero could have counted. Its energy hasn't been tested against measurement."], "structure": {"cell": {"a": 11.332, "b": 6.842, "c": 8.113, "beta": 133.47}, "sites": [["Ti", "4g", 0, 0.263, 0], ["Ti", "4i", 0.262, 0, 0.5078], ["Ru", "2c", 0, 0, 0.5], ["S", "4i", 0.0316, 0, 0.825], ["S", "4i", 0.4532, 0, 0.1663], ["S", "8j", 0.2054, 0.244, 0.6678]], "relaxed_in": "r²SCAN", "starting_structure": "a guess, made by putting other elements into another crystal's structure, and relaxing or resizing it with learned potentials"}, "values": {"unscreened_plasma_energy_of_free_electrons_eV": 2.21, "least_unscreened_plasma_energy_over_polarisations_eV": 1.49, "polarisation_of_plasmon_and_onset": "in the direction in which the crystal conducts best", "lowest_plasmon_eV": 21.42, "interband_onset_eV": null, "reflectance_percent": {"450 nm": 37, "550 nm": 39, "633 nm": 34, "650 nm": 34}, "permittivity_at_633_nm": {"ε1": 7.3, "ε2": 8.7}, "dip_in_reflectance": {"wavelength_nm": 650, "reflectance_percent": 34}, "interband_ε2": {"0.5 eV": 31, "0.75 eV": 15, "1 eV": 13, "1.25 eV": 14, "1.5 eV": 12, "2 eV": 8.9, "3 eV": 7.5, "5 eV": 8.8}, "colour_CIELAB": {"L*": 68, "a*": -4, "b*": 2, "C*": 5}, "sunlight_absorbed_by_an_opaque_piece_percent": 60, "daylight_through_a_10_nm_film_percent": 38, "width_of_hyperbolic_range_eV": 0.0, "absorption_of_a_small_sphere_in_water_um2_per_um3": {"400 to 700 nm": 15, "700 to 1350 nm": 7.5}, "mean_interband_ε2_from_800_to_2500_nm": 16}, "ground_state": {"method": "r²SCAN", "program": "dft", "energy_above_hull_meV_per_atom": 0, "magnetic_order": "none"}, "notes_on_the_results": {"notes": ["The free electrons' plasma energy is 2.21 eV (2.7 at 31° from c, 2.2 along b and 1.5 at 12° from a). The plasmon is given for light polarised in the direction in which the crystal conducts best. That polarisation's ε₁ first rises through zero at 0.93 eV, but with an ε₂ of 8.4 that is too damped to count as a plasmon. The lowest zero that is sharp, or has little loss, is the plasmon at 21.42 eV.", "Up to 8 eV, the mean ε₂ of the transitions between bands has local peaks of 12 at 2.3 eV and 10 at 4.0 eV. For light polarised in the direction in which the crystal conducts best, the ε₂ of the transitions between bands is already over 1 at 0.3 eV, the lowest energy that is looked at, so no onset is given. A clear window, in which it stays under 1 just above the plasmon, is looked for only where the plasmon lies under 5 eV.", "The absorption of a small sphere of it in water has no strong, clear peak between 0.5 and 5 eV, but rises to 44 μm² per μm³ by 5 eV. The sphere's plasmon needs ε₁ near −3.5 and a small ε₂.", "From 5.23 eV to 6.02 eV, ε₁ is negative for one polarisation and positive for another, and that is the widest of several such stretches. But to count as hyperbolic it has to be larger in size than ε₂ in both, and no such range is 0.05 eV wide. Within that stretch it comes nearest at 5.40 eV, where ε is −0.68 + 8.3i at 5° from a and 1.1 + 7.6i along b."]}, "run_times": {"this_property": ["r²SCAN single point with independent-particle optics (13 atoms, 256 k-points, 151 bands, k·p interpolation between the k-points): 43 s on 16 vCPUs (AMD EPYC)."]}}